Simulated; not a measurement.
{"formula": "Sc4CoRh", "space_group": "C2/c", "property": "Bader charges", "method": {"name": "r²SCAN, with Bader's analysis of the density", "program": "our DFT code", "known_error": "In our tests on over 100 crystals, our DFT code's and VASP's mean charges of an element differed by 0.01 e in the median, and by about 0.3 e at most, in perchlorates, where our DFT code's match a calculation with all the electrons."}, "notes": ["A Bader charge is not an oxidation state: in a salt it's usually smaller, and in an alloy it also counts how the atoms share the space.", "Our own script averages the atoms' charges, and gives any maximum of the density on a bond between two like atoms of a non-metal or metalloid to those atoms.", "Electrons between the atoms, as in an electride, count as an atom's unless the density has a maximum there.", "The remaining notes are on the crystal's structure and ground state.", "r²SCAN puts the magnetic metals Cr, Fe and Co too low in energy beside many of their compounds, so one that has been made can seem unstable, most of all where that element is among its competing phases.", "r²SCAN can give a metal moments that are too large, or that the real one lacks, and can choose the wrong order."], "structure": {"cell": {"a": 8.188, "b": 12.017, "c": 5.609, "beta": 121.47}, "sites": [["Sc", "8f", 0.1252, 0.1747, 0.0953], ["Sc", "8f", 0.2007, 0.4363, 0.2789], ["Co", "4e", 0, 1.0011, 0.25], ["Rh", "4e", 0, 0.6405, 0.25]], "relaxed_in": "r²SCAN", "starting_structure": "a calculated one from the Alexandria database"}, "values": {"mean_charges_e": {"Sc": 1.31, "Co": -2.29, "Rh": -2.96}, "mean_basin_volumes_Å3": {"Sc": 13.7, "Co": 25.5, "Rh": 37.4}}, "ground_state": {"method": "r²SCAN", "program": "our DFT code", "energy_above_hull_meV_per_atom": 51, "magnetic_order": "antiferromagnetic"}, "run_times": {"this_property": ["Our DFT code, r²SCAN single point with Bader charges, 2 runs (24 atoms, 192 k-points, spin-polarised): 3.6 to 11 min each on 16 vCPUs (AMD EPYC)."]}}